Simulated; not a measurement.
{"formula": "Cu2MgCr4S8", "space_group": "R-3m", "property": "electronic permittivity and Born charges", "method": {"name": "HSE06 perturbation theory, with the ions held, on the structure from r²SCAN, in its magnetic order", "program": "dft", "known_error": "In our tests of HSE06 on 15 magnetic insulators, beside four in which it gave no value or didn't finish, the electronic permittivity was typically 6% from the measured one, and no crystal's mean error was much over 10%, except in two compounds of Eu, whose values were 20 and 51% too high."}, "notes": ["The indices and the reflectance, at normal incidence, hold well below the gap and above the vibrations, and the polarisability is by Clausius and Mossotti's relation. A single permittivity is a mean over directions, and the single index and the reflectance follow from the mean electronic permittivity. The principal indices are listed lowest first, and the birefringence is their spread.", "Tensors have x along a and y in the plane of a and b, and a Born tensor is that of the atom at its site's listed position, with a row for each direction of the field. An element's sites are numbered in the structure's order.", "The structure's stability wasn't tested in HSE06.", "The remaining notes are on the crystal's structure and ground state.", "r²SCAN can choose the wrong magnetic order, or give one to a crystal that really has none."], "caution": "Some of these results are doubtful; see the notes after them.", "values": {"electronic_permittivity": 8.45, "refractive_index": 2.91, "principal_refractive_indices": [2.901, 2.908, 2.908], "birefringence": 0.007, "reflectance_below_the_gap": 0.238, "electronic_polarisability_Å3_per_formula_unit": 42.9, "electronic_permittivity_tensor": [[8.46, 0, 0], [0, 8.46, 0], [0, 0, 8.42]], "born_charges_e": [{"site": "Cu", "mean": 0.65, "tensor": [[0.69, 0, 0], [0, 0.69, 0], [0, 0, 0.58]]}, {"site": "Mg", "mean": 2.88, "tensor": [[3.15, 0, 0], [0, 3.15, 0], [0, 0, 2.34]]}, {"site": "Cr1", "mean": 2.91, "tensor": [[2.17, 0, 0], [0, 2.17, 0], [0, 0, 4.41]]}, {"site": "Cr2", "mean": 2.22, "tensor": [[1.67, 0, 0], [0, 3.17, -0.34], [0, -0.4, 1.81]]}, {"site": "S1", "mean": -1.37, "tensor": [[-1.63, 0, 0], [0, -1.63, 0], [0, 0, -0.84]]}, {"site": "S2", "mean": -1.84, "tensor": [[-1.87, 0.15, -0.44], [0.15, -1.69, 0.25], [-0.47, 0.27, -1.94]]}]}, "structure": {"cell": {"a": 6.999, "c": 17.822}, "sites": [["Cu", "6c", 0, 0, 0.1406], ["Mg", "3a", 0, 0, 0], ["Cr", "3b", 0, 0, 0.5], ["Cr", "9e", 0.5, 0, 0], ["S", "6c", 0, 0, 0.2635], ["S", "18h", 0.1576, 0.8424, 0.5852]], "relaxed_in": "r²SCAN", "starting_structure": "a calculated one from the Materials Project"}, "ground_state": {"method": "r²SCAN", "program": "dft", "energy_above_hull_meV_per_atom": 20, "magnetic_order": "ferromagnetic"}, "notes_on_the_results": {"notes": ["Where the gap without exact exchange is narrow or closed, as it is here, HSE06's electronic permittivity can be far off.", "The remaining notes are on the crystal's structure and ground state.", "Learned potentials relaxed some other structures of this formula and put them higher, and DFT didn't calculate them, so one may still be lower.", "Without a U, the gap in r²SCAN of a compound with moments on an open d shell can be several times too narrow."]}, "run_times": {"this_property": ["HSE06 single point (15 atoms, 50 k-points, spin-polarised): 61 s on 16 vCPUs (Intel Xeon).", "HSE06 DFPT permittivity and Born charges with their ground state (15 atoms, 50 k-points, further k-points of its own for the field's response, spin-polarised): 10 min on 32 vCPUs (Intel Xeon).", "Together these used 5.6 vCPU-hours."]}}